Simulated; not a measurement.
{"formula": "NbB2", "space_group": "P6/mmm", "property": "a calculation that gave no result", "of": {"calculation": "a search for hops corrected by DFT", "settings": {"ion": "B", "by": "interstitial", "directions": 3}}, "method": {"name": "a search for hops corrected by DFT, for the crystal as relaxed in r²SCAN", "program": "UPET 0.3.1, and the DFT code"}, "structure": {"cell": {"a": 3.103, "c": 3.322}, "sites": [["Nb", "1a", 0, 0, 0], ["B", "2d", "1/3", "2/3", 0.5]], "relaxed_in": "r²SCAN", "starting_structure": "a calculated one from the Materials Project"}, "ground_state": {"method": "r²SCAN", "program": "dft", "energy_above_hull_meV_per_atom": 2, "magnetic_order": "none"}, "notes_on_the_results": {"notes": ["No barrier is given for interstitial B in all three directions, since DFT didn't settle the saddle in 10 steps from the learned potential's structure. The search ran in the learned potential PET-MAD, in a supercell of 54 atoms that repeats every 8.5 Å, with the crystal's lattice held. The interstitial is neutral, since the crystal is a metal. As the potential relaxes it in this supercell, without DFT, the interstitial can rest in several forms. Form A is at (0.07, 0.53, 0.00), with 4 B at 1.78 to 1.90 Å and 2 Nb at 1.96 Å. Form B, which is 0.07 eV higher, is at (0.00, 0.00, 0.50), with 6 B at 1.79 Å and 2 Nb at 2.01 Å. Form C, which is 0.67 eV higher, is at (0.23, 0.47, 0.32), with 2 B at 1.47 to 1.67 Å, 1 more B at 1.75 Å and 2 Nb at 1.98 to 2.27 Å. In r²SCAN, form B is the lowest, and form A is 0.23 eV higher. Energies are counted from the interstitial's lowest form, and the potential's values, in the same supercell, are in brackets. Those, and the lengths of the hops, come from structures that the potential relaxed and DFT didn't. The interstitial's hops calculated in r²SCAN are one from form A to form A, of 1.25 Å along a, with its saddle at 0.59 eV (0.30); one from form A to form A, in which 2 atoms move together, by 1.82 and 1.80 Å, at 1.10 eV (0.55). DFT's steps broke off before they had settled the saddle at 0.59 eV and the saddle at 1.10 eV, so each of those energies is only the last step's, and is no result. The potential's own energies, on structures that it relaxed and DFT didn't, give 0.55 eV in this supercell. DFT has no energy for the saddle that limits the path, and each figure that it has comes from a run that broke down, so it is no result. In the supercell the potential has 0.30 eV for the saddle that limits its own easiest path, and on the same structures, with no atom moved, a second potential, PET-OMat, has 0.01 eV."]}, "run_times": {"this_calculation": ["The learned potential PET-MAD, relaxations and nudged elastic bands for an interstitial's hops (55 atoms, at least 4 paths, minima and saddles relaxed again with 325 atoms): 9.9 min on 16 vCPUs (Intel Xeon).", "The learned potential PET-MAD, finite-difference Hessian to precondition DFT's steps, 4 runs (55 atoms): 39 to 44 s each on 4 vCPUs (Intel Xeon), summing to 2.8 min.", "r²SCAN single point, 26 runs (55 atoms, 5×5×5 k-mesh): 34 to 93 s each on 16 vCPUs (AMD EPYC), summing to 27 min.", "Together these used 10 vCPU-hours."]}}